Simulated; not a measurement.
{"material": "amorphous Ga₀.₅Si₀.₅O₁.₀₇N₀.₄₆ on InSb", "family": "amorphous insulators on silicon, germanium and other cubic channels", "design": {"channel": "InSb", "host": "Si", "guest": "Ga", "share": 0.5, "nitrogen": 0.3}, "what": "one cell of amorphous Ga₀.₅Si₀.₅O₁.₀₇N₀.₄₆", "formula": "Ga25N23O53Si25", "method": "Quenched from the melt with the learned potential PET-MAD, which also gave the vibrations, and relaxed with its cell in r²SCAN (our DFT code). The gap with vibrations is from one snapshot, so its difference from the gap at rest is noisy. A gap is at Γ. It passes over one filled level for every 20 anions, and up to as many empty ones that are spread over fewer than ten atoms. The optical permittivity is from r²SCAN in VASP.", "check_against_measurements": {"summary": "This method failed its check, against internal photoemission from one group on 12 channels and photoemission from seven groups on silicon. Between channels, a change in the insulator's conduction edge over the channel's valence edge was 0.68 eV off (root mean square), where 0.5 was allowed and predicting no change gives 0.70. A change of insulator was 0.69 eV off for electrons, against 0.64, and 0.87 for holes, against 0.92. Without silica, both were about twice as far off as predicting no change. Against internal photoemission, the conduction edges of insulators other than silica lay 0.5 eV too low on silicon, on average, and 0.5 eV too high on germanium. Barriers for holes were 0.7 eV too high on average, and Al₂O₃'s and HfO₂'s on silicon 0.9 to 2.3 eV too high. Nine of the alloy channels weren't compared, SiGe among them. The channel's gap, which the barrier for electrons subtracts, is unchecked, as are the density, the permittivity and the bonds.", "properties": {}}, "caveats": ["By our own rule, a cell is partly crystallised if its cations' strongest Bragg peak is over half a perfect crystal's. Glassy ones have 0.15 to 0.4 of it, and some lie between.", "The hybrid's gaps of these glasses can miss those of real films by about 2 eV either way. Silica's is 9.9 eV against a measured 8.9 (Afanas'ev and Stesmans, 2000)."], "quench_ps": 13.8, "partly_crystallised": false, "density_g_cm3": 3.541, "optical_permittivity_zz": 3.086, "gap_ev": {"r2scan": 2.864, "hse06": 3.848, "dielectric_dependent_pbe0": 5.258, "dielectric_dependent_pbe0_with_vibrations": 5.336}, "cations": {"Ga": {"anions_around": 3.96, "median_bond_angstrom": 1.894}, "Si": {"anions_around": 3.96, "median_bond_angstrom": 1.644}}, "largest_force_left_ev_angstrom": 0.039, "structure_from_learned_potential": {"lattice_angstrom": [[11.945, 0.0, 0.0], [0.0, 11.945, 0.0], [0.0, 0.0, 11.945]], "sites_fractional": [["O", 0.6639, 0.1391, 0.3881], ["N", 0.1952, 0.6474, 0.0338], ["Si", 0.259, 0.3497, 0.1242], ["O", 0.7501, 0.5019, 0.6212], ["Si", 0.6761, 0.802, 0.9478], ["Si", 0.9726, 0.0329, 0.2304], ["O", 0.6822, 0.2804, 0.2206], ["Ga", 0.652, 0.5274, 0.9243], ["Ga", 0.5914, 0.145, 0.0937], ["O", 0.0393, 0.483, 0.589], ["O", 0.2404, 0.3744, 0.431], ["O", 0.024, 0.8872, 0.5964], ["Si", 0.5653, 0.4529, 0.3957], ["Ga", 0.9646, 0.209, 0.3485], ["O", 0.9852, 0.3913, 0.8007], ["Ga", 0.9767, 0.858, 0.9123], ["O", 0.0456, 0.2021, 0.9695], ["Si", 0.3859, 0.9781, 0.1525], ["N", 0.2622, 0.1626, 0.5914], ["Ga", 0.4118, 0.4868, 0.7861], ["N", 0.4391, 0.7464, 0.4334], ["O", 0.0044, 0.7723, 0.795], ["O", 0.3015, 0.2936, 0.2382], ["Ga", 0.8057, 0.0202, 0.0078], ["O", 0.7335, 0.6633, 0.459], ["O", 0.8407, 0.0631, 0.5692], ["Ga", 0.743, 0.7906, 0.3774], ["N", 0.0188, 0.246, 0.4905], ["N", 0.0136, 0.171, 0.2015], ["O", 0.9, 0.3365, 0.0614], ["O", 0.8768, 0.0752, 0.3227], ["Ga", 0.2501, 0.6284, 0.7126], ["Si", 0.6726, 0.5669, 0.1863], ["O", 0.4321, 0.0142, 0.4609], ["O", 0.7743, 0.8194, 0.2253], ["N", 0.7128, 0.054, 0.1212], ["Ga", 0.9351, 0.1752, 0.6181], ["Si", 0.2997, 0.7056, 0.9489], ["O", 0.3609, 0.99, 0.0198], ["O", 0.1216, 0.3496, 0.1116], ["N", 0.2723, 0.6659, 0.2652], ["O", 0.147, 0.3285, 0.6756], ["Ga", 0.8652, 0.9109, 0.5985], ["O", 0.6297, 0.3417, 0.4352], ["Si", 0.3324, 0.1135, 0.4818], ["O", 0.2658, 0.8238, 0.8986], ["N", 0.0787, 0.9827, 0.9144], ["O", 0.6757, 0.4791, 0.0802], ["Si", 0.5001, 0.7568, 0.1194], ["O", 0.2602, 0.0033, 0.2017], ["Si", 0.5771, 0.2994, 0.8693], ["O", 0.1391, 0.5437, 0.7732], ["Ga", 0.1909, 0.1815, 0.7237], ["O", 0.1807, 0.7474, 0.6528], ["Ga", 0.0124, 0.8506, 0.4272], ["Si", 0.3541, 0.778, 0.3227], ["O", 0.5755, 0.6603, 0.1849], ["O", 0.3171, 0.2802, 0.0253], ["O", 0.8556, 0.3099, 0.6282], ["O", 0.3048, 0.4771, 0.1342], ["O", 0.6928, 0.6677, 0.9525], ["N", 0.0477, 0.6135, 0.2076], ["N", 0.8574, 0.873, 0.445], ["Si", 0.0579, 0.639, 0.0628], ["Ga", 0.5205, 0.8812, 0.472], ["N", 0.4229, 0.8431, 0.212], ["N", 0.592, 0.8439, 0.0583], ["Ga", 0.7545, 0.3841, 0.7219], ["Si", 0.0048, 0.5961, 0.5101], ["O", 0.5758, 0.8917, 0.6136], ["N", 0.927, 0.5153, 0.422], ["O", 0.3124, 0.3718, 0.8229], ["Si", 0.0796, 0.4398, 0.7183], ["Si", 0.7055, 0.2654, 0.3521], ["O", 0.8025, 0.6062, 0.1953], ["Ga", 0.9153, 0.3801, 0.5015], ["Ga", 0.5071, 0.1111, 0.3466], ["Ga", 0.6464, 0.9292, 0.1913], ["N", 0.5411, 0.4424, 0.8612], ["O", 0.3387, 0.6267, 0.8456], ["O", 0.6241, 0.6842, 0.6559], ["N", 0.0615, 0.9483, 0.3083], ["Si", 0.3383, 0.2599, 0.8924], ["O", 0.9647, 0.6811, 0.607], ["O", 0.9317, 0.9686, 0.1199], ["Ga", 0.4305, 0.6331, 0.5371], ["Si", 0.02, 0.2599, 0.0896], ["O", 0.8753, 0.0861, 0.8902], ["Ga", 0.2314, 0.9664, 0.9428], ["Si", 0.2965, 0.6109, 0.1294], ["O", 0.6565, 0.2765, 0.7607], ["N", 0.6386, 0.9147, 0.3651], ["O", 0.0327, 0.14, 0.7459], ["Si", 0.3474, 0.3296, 0.3612], ["O", 0.0015, 0.7652, 0.0473], ["N", 0.492, 0.0675, 0.1948], ["N", 0.0782, 0.694, 0.4251], ["O", 0.8356, 0.2975, 0.3767], ["N", 0.4099, 0.2148, 0.4148], ["O", 0.6455, 0.4998, 0.2996], ["O", 0.2251, 0.0755, 0.4028], ["N", 0.8119, 0.8625, 0.965], ["Ga", 0.7669, 0.0136, 0.4162], ["Ga", 0.1714, 0.279, 0.5247], ["Ga", 0.9211, 0.4401, 0.9274], ["N", 0.3661, 0.5504, 0.6429], ["Si", 0.05, 0.7709, 0.6707], ["N", 0.3985, 0.6803, 0.0543], ["O", 0.7799, 0.45, 0.8675], ["O", 0.5642, 0.5393, 0.5041], ["O", 0.4386, 0.4341, 0.3554], ["N", 0.6359, 0.2566, 0.9935], ["O", 0.4649, 0.2202, 0.8654], ["O", 0.2547, 0.8601, 0.3691], ["Ga", 0.7358, 0.3306, 0.0838], ["Ga", 0.9169, 0.5628, 0.279], ["O", 0.979, 0.5542, 0.9999], ["O", 0.6132, 0.8313, 0.8292], ["Ga", 0.8687, 0.8184, 0.1105], ["Si", 0.009, 0.1026, 0.8822], ["Si", 0.6801, 0.5999, 0.564], ["Si", 0.1374, 0.6605, 0.3038], ["Si", 0.6476, 0.8162, 0.6982], ["Si", 0.2003, 0.9745, 0.3186], ["O", 0.2554, 0.1533, 0.8573], ["O", 0.7802, 0.8422, 0.6979]]}, "structure_after_r2scan": {"lattice_angstrom": [[11.874, -0.058, 0.014], [-0.058, 12.068, 0.245], [0.014, 0.245, 11.837]], "sites_fractional": [["O", 0.6621, 0.1373, 0.3931], ["N", 0.1942, 0.6537, 0.0313], ["Si", 0.259, 0.3535, 0.1221], ["O", 0.7556, 0.5036, 0.6242], ["Si", 0.6771, 0.8021, 0.9472], ["Si", 0.9719, 0.0338, 0.229], ["O", 0.6765, 0.2788, 0.2226], ["Ga", 0.6531, 0.5308, 0.9241], ["Ga", 0.594, 0.1482, 0.095], ["O", 0.045, 0.4831, 0.5877], ["O", 0.2462, 0.3765, 0.4343], ["O", 0.0235, 0.8815, 0.5939], ["Si", 0.5698, 0.4506, 0.3988], ["Ga", 0.9652, 0.2062, 0.3473], ["O", 0.9797, 0.3904, 0.7993], ["Ga", 0.9761, 0.8602, 0.9092], ["O", 0.0447, 0.2025, 0.9674], ["Si", 0.3863, 0.9789, 0.1519], ["N", 0.2621, 0.1613, 0.5923], ["Ga", 0.4106, 0.4872, 0.7888], ["N", 0.4394, 0.7447, 0.4329], ["O", 0.0085, 0.7713, 0.7981], ["O", 0.2971, 0.299, 0.2407], ["Ga", 0.8041, 0.0207, 0.0054], ["O", 0.7335, 0.663, 0.4578], ["O", 0.8425, 0.0618, 0.5724], ["Ga", 0.7402, 0.7935, 0.3792], ["N", 0.0186, 0.247, 0.4886], ["N", 0.0161, 0.1708, 0.2004], ["O", 0.902, 0.3382, 0.0614], ["O", 0.8766, 0.0751, 0.3224], ["Ga", 0.2487, 0.6247, 0.7124], ["Si", 0.6727, 0.5701, 0.1853], ["O", 0.4301, 0.0114, 0.464], ["O", 0.7743, 0.8203, 0.2268], ["N", 0.7138, 0.0559, 0.1197], ["Ga", 0.9346, 0.1743, 0.6187], ["Si", 0.3002, 0.7122, 0.9438], ["O", 0.3612, 0.9921, 0.0183], ["O", 0.1219, 0.352, 0.1041], ["N", 0.2722, 0.6636, 0.2652], ["O", 0.1476, 0.3267, 0.6767], ["Ga", 0.8657, 0.9111, 0.6007], ["O", 0.6322, 0.3386, 0.4403], ["Si", 0.3301, 0.1091, 0.4831], ["O", 0.2693, 0.8316, 0.8917], ["N", 0.0779, 0.9843, 0.9135], ["O", 0.6741, 0.4814, 0.0834], ["Si", 0.4998, 0.7588, 0.118], ["O", 0.2624, 0.0061, 0.204], ["Si", 0.5783, 0.3053, 0.8714], ["O", 0.1404, 0.5355, 0.7774], ["Ga", 0.1938, 0.181, 0.7261], ["O", 0.1789, 0.7418, 0.6489], ["Ga", 0.0081, 0.8488, 0.4276], ["Si", 0.3529, 0.7752, 0.3214], ["O", 0.5729, 0.6595, 0.186], ["O", 0.3189, 0.2804, 0.0294], ["O", 0.8555, 0.307, 0.6274], ["O", 0.3049, 0.4802, 0.1278], ["O", 0.6935, 0.6688, 0.9571], ["N", 0.0482, 0.6111, 0.207], ["N", 0.8529, 0.8751, 0.4482], ["Si", 0.0563, 0.642, 0.061], ["Ga", 0.5172, 0.8794, 0.4698], ["N", 0.4224, 0.8428, 0.2096], ["N", 0.5942, 0.846, 0.0565], ["Ga", 0.7643, 0.3847, 0.726], ["Si", 0.0003, 0.5946, 0.5123], ["O", 0.5811, 0.886, 0.6084], ["N", 0.9219, 0.5159, 0.4249], ["O", 0.3114, 0.3698, 0.8235], ["Si", 0.081, 0.4362, 0.718], ["Si", 0.7039, 0.2637, 0.3552], ["O", 0.8032, 0.6121, 0.189], ["Ga", 0.9145, 0.3764, 0.4966], ["Ga", 0.5056, 0.1091, 0.3462], ["Ga", 0.6439, 0.931, 0.1905], ["N", 0.5402, 0.446, 0.8652], ["O", 0.3387, 0.6319, 0.8439], ["O", 0.6223, 0.6789, 0.6558], ["N", 0.0599, 0.947, 0.307], ["Si", 0.3395, 0.2591, 0.8965], ["O", 0.9624, 0.675, 0.6116], ["O", 0.93, 0.9713, 0.1193], ["Ga", 0.4335, 0.63, 0.5383], ["Si", 0.0211, 0.2606, 0.0861], ["O", 0.8737, 0.0905, 0.8864], ["Ga", 0.2331, 0.9703, 0.9375], ["Si", 0.2955, 0.6129, 0.1271], ["O", 0.656, 0.2849, 0.7616], ["N", 0.6355, 0.9156, 0.362], ["O", 0.0346, 0.1416, 0.7453], ["Si", 0.3495, 0.3295, 0.3621], ["O", 0.0003, 0.7674, 0.0485], ["N", 0.4934, 0.0654, 0.1947], ["N", 0.0705, 0.6937, 0.422], ["O", 0.836, 0.2956, 0.3728], ["N", 0.4079, 0.2106, 0.4122], ["O", 0.653, 0.5003, 0.3028], ["O", 0.2222, 0.0651, 0.4092], ["N", 0.812, 0.8654, 0.963], ["Ga", 0.7636, 0.012, 0.4144], ["Ga", 0.1714, 0.2792, 0.5256], ["Ga", 0.9239, 0.445, 0.9272], ["N", 0.3637, 0.5473, 0.644], ["Si", 0.0485, 0.7654, 0.6707], ["N", 0.3982, 0.6857, 0.0516], ["O", 0.7808, 0.4543, 0.8701], ["O", 0.5663, 0.5344, 0.5065], ["O", 0.4444, 0.4311, 0.3535], ["N", 0.6392, 0.2622, 0.9955], ["O", 0.467, 0.2234, 0.8705], ["O", 0.2525, 0.8538, 0.3667], ["Ga", 0.7357, 0.3359, 0.0863], ["Ga", 0.9133, 0.5668, 0.2799], ["O", 0.9774, 0.5604, 0.9959], ["O", 0.6107, 0.8251, 0.827], ["Ga", 0.8687, 0.8208, 0.1111], ["Si", 0.0084, 0.1041, 0.8825], ["Si", 0.6813, 0.5976, 0.5656], ["Si", 0.1354, 0.6597, 0.3032], ["Si", 0.6488, 0.8088, 0.6971], ["Si", 0.1993, 0.9711, 0.3202], ["O", 0.258, 0.1517, 0.8626], ["O", 0.7827, 0.8322, 0.6996]]}, "run_times": ["r²SCAN and HSE06 on the channel's crystal in our DFT code (8 atoms): 59 s on 16 vCPUs (AMD EPYC).", "melt, quench and vibrations of the glass with PET-MAD, 6 runs (126 atoms): 2,041 to 3,072 s each on 4 vCPUs (AMD EPYC).", "r²SCAN relaxation of the glass in our DFT code, 6 runs (126 atoms): 145 to 223 s each on 16 vCPUs (AMD EPYC).", "levels of the glass in our DFT code, once with HSE06 and twice with dielectric-dependent PBE0, 6 runs (126 atoms): 369 to 1,123 s each on 16 vCPUs (AMD EPYC, Intel Xeon).", "melt and quench of the insulator on the channel with PET-MAD, 10 runs (315 atoms): 824 to 2,307 s each on 16 vCPUs (AMD EPYC, Intel Xeon).", "r²SCAN relaxation of the stack in our DFT code, 10 runs (315 atoms): 440 to 1,023 s each on 16 vCPUs (AMD EPYC, Intel Xeon)."]}